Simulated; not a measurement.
{"film": "amorphous InGaZnO₄ of low density (5.53 g/cm³)", "defect": "two H in an oxygen vacancy", "method": "Plane-wave PAW DFT in VASP 6.6.1, with the potentials In_d, Ga_d_GW, Zn, O and H, at 450 eV, in a periodic amorphous cell of about 72 metal atoms, made self-consistent at the one k-point (¼, ¼, ¼). Each run begins with a rough one in PBEsol, which in a charged cell gives a BRMIX warning, as it starts from neutral atoms. Every run is a single point at a structure that r²SCAN relaxed in our DFT code, in a cell that a learned potential had quenched. A defect's structure is a minimum from a search about one site. It needn't be the lowest there, nor its charge the stable one. The cell has one defect for about 100 O, and a uniform background cancels any charge. Its O are matched to the perfect film's by the least movement, which also names any vacant site, and a distance from the defect is from the nearest of that site and its H. r²SCAN and LAK are meta-GGAs, and HSE06 is a screened hybrid. A quadrupole coupling, as NMR sees it, is C_Q = eQV_zz/h, where V_zz is the largest principal value in size of the electric field gradient at the nucleus, with the atoms at rest and no spin. η is that tensor's asymmetry, from 0 to 1, and near 1 the sign of C_Q means little. Q is 2.85783 for ²H, −25.58 for ¹⁷O, 772 for ¹¹⁵In, 107 for ⁷¹Ga and 122 for ⁶⁷Zn, in mb (Pyykkö, Mol. Phys. 116, 1328, 2018), the last good to 8%. The cores are frozen, so their polarisation is left out. The atoms described are any H, any hydroxyl's O, the nearest metal to any H on metal and, where electrons are trapped, the nearby metal or pair of metals whose spheres gain most s electrons in r²SCAN. Beside an H, those must also match the metals that hold the electrons in our DFT code. If that leaves no O or no metal, the most changed one is added, which is that within 4 Å whose 1s level the defect moves most, up or down. In, Ga and Zn count as bonded to O within 2.65, 2.35 and 2.5 Å, and to H within 2.45, 2.2 and 2.25, and H to O within 1.3.", "film's_making": "The film is modelled by 8 cubic, periodic and stoichiometric cells of 168 atoms, with no surface and no hydrogen of their own. A learned potential cooled each from a melt, at 10 K/ps from 1,900 to 700 K, in a swollen box that it then released, which left it less dense, with wider voids. r²SCAN relaxed the cells to zero pressure, though a cube keeps a shear stress of about 1 GPa, and aged them: it put a vacancy (neutral, and +2) or a proton at each O, or a hydride beside each metal atom, relaxed, undid that and relaxed again, and kept any form that was over 0.04 eV lower with no O–O or metal–metal bond. A wider search can still find lower ones. A sputtered or ALD film isn't made so, and its structure may differ.", "known_errors": "Against PySCF's r²SCAN with all electrons in 11 small molecules, the gradients at In, Ga and Zn were on average 10 to 12% too small with the usual potentials, and 2 to 4% with semicore ones, which free the next s and p shells. With either they were about 4% too small at O, and 3% too large at H. In four cells of amorphous InGaZnO₄, semicore potentials raised In's by 10%, Ga's by 9% and Zn's by 4%. No value here is corrected for that. In five defects' cells with the usual potentials, a cutoff of 600 eV or four k-points moved an element's in r²SCAN by under 1% on average. No larger cell was tried, and no second code has repeated a film.", "lab_check": "Against seven measured couplings of Zn, Ga and O in crystalline oxides and hydroxides, r²SCAN's median miss was 20%, which misses our bar of 15%, LAK's 20% and HSE06's 18%. r²SCAN's were 20 to 26% too small at three Ga, 43% at the one Zn, and up to 17% too large at three O. With semicore potentials, which we tried afterwards, its median miss was 18%. We found none at In or H, or in a film.", "series": "Quadrupole couplings: pairs of H in oxygen vacancies in amorphous InGaZnO₄ of low density (5.53 g/cm³)", "cell": {"name": "cell 4, site 130", "atoms_with_no_defect": "In24 Ga24 Zn24 O96", "side_Å": 13.16, "film's_density_g/cm³": 5.53}, "charge": "+2", "hydrogen_is": "one H on metal and a hydroxyl", "metals_about_the_vacant_site_in_the_perfect_film": "In2GaZn", "atoms_within_4_Å_of_the_defect_or_described_below,_by_their_numbers_in_this_cell,_xyz_in_Å": "the vacant site: 0.14 0.13 0.39; H 167: 0.00 0.00 0.00; H 168: -1.63 -2.39 1.01; O 92: -2.42 -2.83 0.60; Ga 30: -0.60 1.53 -0.28; Zn 70: 0.67 -1.42 -0.82; O 73: -0.52 -1.54 2.38; Ga 46: -2.36 -4.73 1.36; O 142: -1.00 2.12 1.41; In 19: 2.40 1.31 0.01; In 0: -4.07 -1.48 1.47; Zn 60: -1.70 -2.49 3.66; O 117: 2.36 -0.47 -1.17; O 150: -1.84 1.29 -1.60; O 122: 0.89 2.46 -0.87; O 80: -1.88 -4.32 3.00; In 3: -1.74 -3.74 -1.50; O 152: 1.96 1.66 2.05; In 4: -1.73 0.41 2.59; O 79: -3.11 0.24 0.96; O 85: -1.30 -5.20 -0.08; O 136: 1.58 -2.59 0.54; O 74: -3.12 -1.14 3.43; O 133: -0.41 -2.33 -2.05; Ga 39: 1.21 -2.07 2.36; Zn 55: 0.47 2.53 2.86; O 106: -0.28 1.02 3.96; O 99: -0.21 -0.15 -3.78; O 108: -3.99 -5.39 0.80; O 163: -5.43 -2.95 1.26; Ga 29: -1.43 1.17 -3.39; O 82: 3.94 0.16 1.14; O 97: 2.58 -1.08 3.28; Ga 38: 3.25 0.63 2.84", "nuclei": [{"nucleus": "²H of atom 167", "is": "an H on metal", "neighbours_(and_how_many_O_each_metal_has)": "Ga at 1.67 Å (3 O), Zn at 1.77 Å (3 O); nearest O at 2.67 and 2.74 Å", "C_Q_MHz": {"r²SCAN": 0.074, "LAK": 0.077, "HSE06": 0.077}, "η": {"r²SCAN": 0.08, "LAK": 0.08, "HSE06": 0.08}}, {"nucleus": "²H of atom 168", "is": "a hydroxyl's H", "neighbours_(and_how_many_O_each_metal_has)": "nearest O at 0.987 and 1.96 Å; its O has Ga at 2.05 Å (4 O), In at 2.30 Å (6 O), In at 2.39 Å (5 O)", "C_Q_MHz": {"r²SCAN": 0.235, "LAK": 0.234, "HSE06": 0.236}, "η": {"r²SCAN": 0.03, "LAK": 0.03, "HSE06": 0.03}}, {"nucleus": "¹⁷O of atom 92", "is": "a hydroxyl's O", "neighbours_(and_how_many_O_each_metal_has)": "Ga at 2.05 Å (4 O), In at 2.30 Å (6 O), In at 2.39 Å (5 O); H at 0.987 Å", "from_the_defect_Å": 0.99, "in_the_perfect_film": "Ga at 1.93 Å (4 O), In at 2.15 Å (6 O), In at 2.18 Å (5 O), In at 2.43 Å (6 O)", "moved_from_there_Å": 0.46, "in_the_perfect_film_in_r²SCAN": {"C_Q_MHz": 2.82, "η": 0.7}, "C_Q_MHz": {"r²SCAN": -5.45, "LAK": -5.72, "HSE06": -5.45}, "η": {"r²SCAN": 0.3, "LAK": 0.25, "HSE06": 0.33}}, {"nucleus": "⁷¹Ga of atom 30", "is": "the nearest metal to an H on metal", "neighbours": "O at 1.83, 1.83 and 1.86 Å; H at 1.67 Å; nearest metal In at 3.03 Å", "from_the_defect_Å": 1.67, "in_the_perfect_film": "O at 1.83, 1.84, 1.85 and 1.86 Å; nearest metal In at 2.90 Å", "moved_from_there_Å": 0.2, "in_the_perfect_film_in_r²SCAN": {"C_Q_MHz": -12.1, "η": 0.54}, "C_Q_MHz": {"r²SCAN": -15.5, "LAK": -15.5, "HSE06": -16.2}, "η": {"r²SCAN": 0.62, "LAK": 0.62, "HSE06": 0.65}}], "other_atoms_within_4_Å": {"columns": "the atom (and its neighbours), its distance from the defect in Å, C_Q in MHz in the perfect film in r²SCAN, the same here in r²SCAN, LAK and HSE06, and η here in r²SCAN", "rows": ["Zn 70 (3 O and 1 H, was 4 O) 1.77 -21.3 -24.6 -24.7 -25.5 0.66", "O 73 (InGaZn) 1.96 5.35 -4.55 -4.30 -4.76 0.83", "Ga 46 (4 O) 2.47 -25.9 37.8 38.2 39.3 0.82", "O 142 (InGaZn2) 2.51 -3.13 -3.33 -3.24 -3.41 0.85", "In 19 (5 O, was 6 O) 2.58 120 170 168 180 0.31", "In 0 (6 O) 2.64 -395 -454 -451 -479 0.24", "Zn 60 (4 O) 2.65 16.4 20.4 20.7 20.9 0.45", "O 117 (In2Zn2) 2.67 -1.84 -1.78 -1.66 -1.91 0.56", "O 150 (InGa2) 2.76 5.62 5.62 5.13 5.89 0.58", "O 122 (InGa2) 2.76 5.25 6.13 5.74 6.35 0.41", "O 80 (GaZn2) 2.78 5.36 -5.27 -4.92 -5.46 0.99", "In 3 (5 O) 2.86 -139 207 206 217 0.83", "O 152 (InGaZn) 2.90 5.86 5.67 5.25 5.93 0.37", "In 4 (6 O) 2.90 219 -200 -198 -209 0.85", "O 79 (In4) 3.02 3.45 2.96 2.75 3.11 0.41", "O 85 (In2Ga) 3.03 2.44 3.29 3.01 3.49 0.58", "O 136 (InGaZn2) 3.08 1.77 1.35 -1.39 1.39 0.98", "O 74 (In3Zn) 3.10 -2.46 -2.07 -2.01 -2.17 0.72", "O 133 (InGaZn) 3.13 5.74 5.88 5.33 6.15 0.21", "Ga 39 (4 O) 3.15 -26.6 -25.2 -25.2 -26.4 0.77", "Zn 55 (4 O) 3.47 21.6 21.8 22.1 22.4 0.95", "O 106 (InGaZn) 3.71 5.36 6.00 5.63 6.20 0.51", "O 99 (InGa2) 3.79 5.54 5.50 5.14 5.69 0.78", "O 108 (In2Ga) 3.81 3.21 4.87 4.46 5.10 0.54", "O 163 (In2Zn) 3.84 2.56 3.62 3.28 3.83 0.34", "Ga 29 (4 O) 3.86 8.8 -7.1 -7.2 -7.5 0.62", "O 82 (In2Ga2) 3.88 -2.38 -2.46 -2.36 -2.55 0.65", "O 97 (Ga2Zn2) 3.97 3.69 3.85 3.71 3.95 0.73", "Ga 38 (4 O) 3.99 -18.4 -18.0 -18.0 -18.9 0.80"]}, "run_times": ["r²SCAN ground state, with core levels and field gradients, in VASP, 2 runs (168 to 169 atoms): 605 to 1,093 s each on 16 vCPUs (AMD EPYC).", "LAK ground state, with core levels and field gradients, in VASP (169 atoms): 940 s on 16 vCPUs (AMD EPYC).", "HSE06 ground state, with core levels and field gradients, in VASP (169 atoms): 6,369 s on 16 vCPUs (Intel Xeon)."]}